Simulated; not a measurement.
{"formula": "Sc4Ru5Sn", "space_group": "P4/mmm", "property": "Mössbauer parameters", "of": {"nucleus": "119Sn"}, "method": {"name": "r²SCAN", "program": "dft", "known_error": "In our tests its isomer shifts missed 27 measured ones by 0.12 mm/s on average, and its splittings were typically a quarter off, and too large for tin(II)."}, "notes": ["The parameters are for atoms at rest. Velocities are for the γ ray of 23.87 keV. The splitting has the sign of eQVzz, for the excited level's tabulated quadrupole moment Q of −132 mb (Stone, IAEA, INDC(NDS)-0833, 2021).", "The isomer shift is against CaSnO₃ or SnO₂, from the density at the nucleus by a straight line that is fitted to the measured shifts of 27 sites. How well it ranks similar crystals hasn't been tested.", "Spin–orbit coupling is left out, which can move the gradients at and beside Sn. In our tests it moved some heavy elements' by next to nothing, and Bi's in Bi₂Se₃ by over half."], "values": {"sites": {"Sn": {"isomer_shift_mm_per_s": 1.29, "quadrupole_splitting_mm_per_s": 0.62, "Vzz_1e21_V_per_m2": -7.43, "asymmetry": 0, "Vzz_axis": "along c"}}}, "structure": {"cell": {"a": 3.205, "c": 15.877}, "sites": [["Sc", "2g", 0, 0, 0.1002], ["Sc", "2g", 0, 0, 0.3006], ["Ru", "1c", 0.5, 0.5, 0], ["Ru", "2h", 0.5, 0.5, 0.2009], ["Ru", "2h", 0.5, 0.5, 0.403], ["Sn", "1b", 0, 0, 0.5]], "relaxed_in": "r²SCAN", "starting_structure": "a calculated one from the Alexandria database"}, "ground_state": {"method": "r²SCAN", "program": "dft", "energy_above_hull_meV_per_atom": 45, "magnetic_order": "none"}, "notes_on_the_results": {"notes": ["By Löwdin's projections, Sn's valence shell holds 1.22 s and 2.69 p electrons, of which the p orbital along the axis of Vzz holds 0.98 electrons, and the two across it 0.85 each on average. These counts move charge from anions to cations, so they compare only between sites with like neighbours, and to about 0.03 electron. In our tests an imbalance of under 0.2 electron followed the gradient poorly. In a few test crystals an s electron was worth about +3.6 mm/s of shift, and a p electron −0.4."]}, "run_times": {"this_property": ["r²SCAN single point with electric field gradients (10 atoms, 2,592 k-points): 14 s on 16 vCPUs (AMD EPYC).", "r²SCAN single point with electric field gradients (10 atoms, 1,176 k-points): 31 s on 4 vCPUs (AMD EPYC).", "r²SCAN single point (10 atoms, 512 k-points): 30 s on 4 vCPUs (AMD EPYC).", "Together these used 7.8 vCPU-minutes."]}}